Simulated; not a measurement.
{"formula": "CrB2", "space_group": "P6_3/mmc", "property": "magnetic moments under pressure", "method": {"name": "r²SCAN, from cells of slightly less and more volume with the shape and atoms relaxed, at 0 K", "program": "dft", "known_error": "In our tests of r²SCAN on three strongly magnetic metals, the net moment's fall with pressure was within 12% of the measured one in two of them, but three times too small in YFe₂, and in 29 crystals whose d ln m/d ln V was 1 or more, another meta-GGA found no magnetic order in half, and typically differed by a factor of two in the rest."}, "notes": ["The remaining notes are on the crystal's structure and ground state.", "r²SCAN puts the magnetic metals Cr, Fe and Co too low in energy beside many of their compounds, so one that has been made can seem unstable, most of all where that element is among its competing phases."], "caution": "The crystal's structure or ground state is in some doubt; see the notes after the results.", "values": {"log_moment_slope_with_log_volume": 10.9, "hydrostatic_bulk_modulus_GPa": 284}, "measured": ["Measured on CrB2 (P6/mmm): bulk modulus 228 GPa."], "structure": {"cell": {"a": 2.904, "c": 12.737}, "sites": [["Cr", "4f", "1/3", "2/3", 0.639], ["B", "2b", 0, 0, 0.25], ["B", "2c", "1/3", "2/3", 0.25], ["B", "4f", "1/3", "2/3", 0.025]], "relaxed_in": "r²SCAN", "starting_structure": "a guess, made by putting other elements into another crystal's structure, and relaxing or resizing it with learned potentials"}, "ground_state": {"method": "r²SCAN", "program": "dft", "energy_above_hull_meV_per_atom": 11, "magnetic_order": "antiferromagnetic", "kind_of_order_is_decided_in_this_method": false}, "notes_on_the_results": {"notes": ["With 2% less and more volume (steps of 0.02 in ln V), and the shape and atoms relaxed, in the same magnetic order, the pressure changes by +5.95 and −5.41 GPa, which is a bulk modulus of 284 GPa. Each 1% of volume changes a by 0.34% and c by 0.32%.", "The integral of the spin density's size, which is 0.13 μB per atom, changes by −20.03% when squeezed and by +23.66% when stretched, so d ln m/d ln V is 10.92.", "The remaining notes are on the crystal's structure and ground state.", "The crystal lies 11 meV per atom above another structure of this formula, a measured one (COD 1510641) in space group P6/mmm.", "The magnetic order is undecided, since the lowest states are too close to rank with confidence. DFT often gives a metal weak moments that the real one lacks, so this one's may not be real."]}, "run_times": {"this_property": ["r²SCAN relaxation in a fixed cell, 6 runs (24 atoms, 468 k-points, spin-polarised): from 29 s (3 steps) to 42 s (4 steps) on 16 vCPUs (AMD EPYC), summing to 3.4 min."]}}